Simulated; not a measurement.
{"formula": "Pd3Ga7", "space_group": "Im-3m", "property": "electric field gradients and quadrupole couplings", "method": {"name": "r²SCAN", "program": "our DFT code", "known_error": "In our tests on 74 crystals, 83 quadrupole couplings of various elements lay typically 10% from the measured ones, and within 25% four times in five, though small ones can be far off."}, "notes": ["The gradients are for atoms at rest. Vzz is the tensor's principal value of largest size. A coupling is the size of eQVzz/h, for the isotope's tabulated quadrupole moment Q (Stone, IAEA, INDC(NDS)-0833, 2021). A site's number counts its element's sites in the structure's order.", "The gradient at Pd is what is left of large parts that cancel. In our repeats of gradients over 0.3 × 10²¹ V/m² that passed our other checks, our DFT code's and VASP's sizes differed by over a quarter at 3 of 36 sites of Pd and 12 of 55 of Pt."], "caution": "Some of these results are doubtful; see the notes after them.", "structure": {"cell": {"a": 8.78}, "sites": [["Pd", "12e", 0.3437, 0, 0], ["Ga", "12d", 0.25, 0, 0.5], ["Ga", "16f", 0.1638, 0.1638, 0.1638]], "relaxed_in": "r²SCAN", "starting_structure": "a calculated one from the Materials Project"}, "values": {"sites": {"Pd": {"Vzz_1e21_V_per_m2": -5.56, "asymmetry": 0.0, "isotope": "105Pd", "quadrupole_coupling_size_MHz": 88.7, "highest_NQR_line_MHz": 26.6}, "Ga1": {"Vzz_1e21_V_per_m2": -13.0, "asymmetry": 0.0, "Vzz_axis": "along ⟨100⟩", "isotope": "69Ga", "quadrupole_coupling_size_MHz": 53.9, "highest_NQR_line_MHz": 27.0}, "Ga2": {"Vzz_1e21_V_per_m2": 1.56, "asymmetry": 0.0, "Vzz_axis": "along ⟨111⟩ (towards a neighbouring Ga)", "isotope": "69Ga", "quadrupole_coupling_size_MHz": 6.44, "highest_NQR_line_MHz": 3.22}}}, "ground_state": {"method": "r²SCAN", "program": "our DFT code", "energy_above_hull_meV_per_atom": 0, "magnetic_order": "none"}, "notes_on_the_results": {"notes": ["By Löwdin's projections, Ga1's p orbital along the axis of Vzz holds 0.80 electrons, and the two across it 0.49 each on average; Ga2's p orbital along the axis of Vzz holds 0.65 electrons, and the two across it 0.70 each on average. These counts move charge from anions to cations, so they compare only between sites with like neighbours, and to about 0.03 electron. In our tests such counts followed large changes of a gradient, but not always those of about 10%.", "At Pd, a coarser mesh of k-points may change the gradient by up to a quarter, or by 0.04 × 10²¹ V/m² where it is small."]}, "run_times": {"this_property": ["Our DFT code, r²SCAN single point with electric field gradients (20 atoms, 500 k-points): 11 s on 16 vCPUs (AMD EPYC).", "Our DFT code, r²SCAN single point with electric field gradients (20 atoms, 7×7×7 k-mesh): 22 s on 4 vCPUs (AMD EPYC).", "Our DFT code, r²SCAN single point (20 atoms, 7×7×7 k-mesh): 36 s on 4 vCPUs (AMD EPYC).", "Together these used 6.8 vCPU-minutes."]}}